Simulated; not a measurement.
{"formula": "SrSiO3", "space_group": "C2/c", "property": "relaxed structure and ground state", "method": {"name": "r²SCAN+D4", "program": "dft", "in_general": "The crystal is relaxed with density functional theory in a plane-wave PAW code, using r²SCAN+D4, with spin. That is r²SCAN, a meta-GGA functional, with the D4 correction for dispersion forces. DFT starts from a learned potential's guess (PET-MAD or PET-OMat) where that lies near the starting structure, and from the starting structure too where the guess goes far. A few collinear magnetic orders are tried wherever a moment survives, and the relaxation keeps the starting symmetry unless such an order lowers it. All this is at 0 K, for perfectly ordered crystals, without zero-point energy, spin–orbit coupling or a Hubbard U. D4 adds an attraction between pairs of atoms, whose strength goes by their elements, their numbers of neighbours and their estimated charges, and a term for triples. For many elements the pairs' strength can change abruptly with the number of neighbours, which put steps of up to 40 meV per atom in the energies of their measured crystals as we scaled the cells. Such steps turned up with Be, Na, Mg, K, Ca, Cr, Mn, Fe, Co, Ni, Rb, Sr, Tc, Ru, Pd, In, Sn, Cs, Ba, Eu, Re, Os, Tl and Pb, though seldom with some of them. Smaller ones, of up to about 7 meV per atom, also turned up with some of the other elements, most often Mo and W."}, "notes": ["The dispersion term of r²SCAN+D4 can change abruptly with an atom's number of neighbours. As we scaled measured crystals' cells, this put steps of up to 14 meV per atom in the energies of some with Sr. We didn't check this crystal or its elements' references for such a step. One could make its cell and energy wrong."], "values": {"volume_Å3_per_atom": 14.77, "density_g_per_cm3": 3.68, "formation_energy_eV_per_atom": -3.302, "band_gap_eV": 5.36, "least_direct_gap_eV": 5.41, "magnetic_order": "none"}, "structure": {"cell": {"a": 12.301, "b": 7.126, "c": 10.874, "beta": 111.57}, "sites": [["Sr", "4c", 0.25, 0.25, 0], ["Sr", "8f", 0.0867, 0.241, 0.4991], ["Si", "4e", 0, 0.8323, 0.25], ["Si", "8f", 0.1242, 0.4577, 0.2462], ["O", "4e", 0, 0.368, 0.25], ["O", "8f", 0.0473, 0.0647, 0.8894], ["O", "8f", 0.1071, 0.3101, 0.7482], ["O", "8f", 0.1271, 0.4077, 0.1047], ["O", "8f", 0.2228, 0.4055, 0.3847]], "relaxed_in": "r²SCAN+D4", "starting_structure": "a measured one from the Crystallography Open Database", "before_relaxation": {"space_group": "C2/c", "cell": {"a": 12.333, "b": 7.146, "c": 10.885, "beta": 111.57}, "sites": [["Sr", "4c", 0.25, 0.25, 0], ["Sr", "8f", 0.0873, 0.2396, 0.4992], ["Si", "4e", 0, 0.8319, 0.25], ["Si", "8f", 0.1241, 0.4574, 0.246], ["O", "4e", 0, 0.369, 0.25], ["O", "8f", 0.0468, 0.0658, 0.8888], ["O", "8f", 0.1072, 0.3097, 0.7495], ["O", "8f", 0.1272, 0.4067, 0.1045], ["O", "8f", 0.222, 0.4059, 0.3832]]}}, "measured": ["Measured at 293 K: a = 12.333 Å, b = 7.146 Å, c = 10.885 Å and β = 111.57° (Nishi, Acta Crystallographica C, 1997; COD 2006166). The relaxed volume is 0.6% smaller. In the measured cell, the relaxed fractional coordinates put every atom within 0.02 Å of its measured place."], "notes_on_the_results": {"notes": ["Relaxed SrSiO₃: space group C2/c, 30 atoms in the primitive cell, 14.77 Å³ per atom, 3.68 g/cm³", "Neighbours: Sr1 and Sr2 have 8 O at 2.44 to 2.72 Å. Si1 and Si2 have 4 O at 1.59 to 1.67 Å [SiO₄ tetrahedron, angles 105 to 126°]. O1 and O3 have 2 Si at 1.67 Å (135° apart) and 2 Sr at 2.67 to 2.69 Å. O2, O4 and O5 have 1 Si at 1.59 Å and 3 Sr at 2.44 to 2.72 Å. The shortest Si–Si distance is 3.08 Å and Sr–Si 3.32 Å.", "Formation energy: −3.302 eV per atom, from fcc Sr (space group Fm-3m, ferromagnetic in r²SCAN+D4, unlike the real metal; the moments lower it by about 8 meV per atom), Si (space group Fd-3m) and O₂ molecules.", "Magnetism: no moments survive from a start with parallel spins.", "Band gap (r²SCAN+D4): 5.36 eV, indirect, from a point near k = (0.09, 0, 0.3) to Γ. At their nearest, the two edges' k-points lie 0.21 Å⁻¹ apart. The least direct gap is 5.41 eV, at Γ. Here k is in the reciprocal axes of the conventional cell."]}, "run_times": {"this_calculation": ["r²SCAN+D4 single point, 2 runs (30 atoms): 6 s (96 k-points) and 10 s (24 k-points, spin-polarised) on 16 vCPUs (AMD EPYC).", "r²SCAN+D4 relaxation (30 atoms, 24 k-points, 5 steps): 7 s on 16 vCPUs (AMD EPYC).", "r²SCAN+D4 single point with band energies, 3 runs (30 atoms, 24 k-points): from 5 s (bands at 16 k-points) to 14 s (bands at 52 k-points) on 16 vCPUs, summing to 25 s.", "Together these used 13 vCPU-minutes."]}}